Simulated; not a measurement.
{"formula": "Ti5O8", "space_group": "P1", "property": "band gap and magnetic moments under pressure", "method": {"name": "r²SCAN+U (U = 1.4 eV on Ti), from cells of slightly less and more volume with the shape and atoms relaxed, at 0 K", "program": "dft", "known_error": "In our tests of r²SCAN on nine mostly stiff crystals without moments, the gap's dE/d ln V was on average 1.0 eV from the measured one and its dE/dP 7 meV per GPa, though a soft crystal's error per GPa can be many times that, and those tests say nothing of a magnet's slopes."}, "notes": ["The remaining notes are on the crystal's structure and ground state.", "r²SCAN+U can choose the wrong magnetic order, or give one to a crystal that really has none.", "A U can give moments to a compound with one d electron that really has none, as it does the metal SrVO₃, and VO₂, whose ions really pair."], "caution": "The crystal's structure or ground state is in some doubt; see the notes after the results.", "values": {"gap_slope_with_pressure_meV_per_GPa": -13.8, "gap_slope_with_log_volume_eV": 2.51, "least_direct_gap_slope_with_log_volume_eV": null, "log_moment_slope_with_log_volume": 0.34, "hydrostatic_bulk_modulus_GPa": 182}, "structure": {"cell": {"a": 5.59, "b": 9.075, "c": 9.072, "alpha": 68.39, "beta": 85.14, "gamma": 85.25}, "sites": [["Ti", "1a", 0, 0, 0], ["Ti", "1a", 0.0031, 0.2543, 0.2472], ["Ti", "1a", 0.0106, 0.7543, 0.7553], ["Ti", "1a", 0.0938, 0.1703, 0.6344], ["Ti", "1a", 0.0868, 0.8998, 0.405], ["Ti", "1a", 0.0962, 0.6464, 0.1613], ["Ti", "1a", 0.1022, 0.408, 0.8853], ["Ti", "1a", 0.5054, 0.2485, 0.7482], ["Ti", "1a", 0.5005, 0.7516, 0.251], ["Ti", "1a", 0.5008, 0.0134, 0.4935], ["Ti", "1a", 0.5001, 0.5033, 0.0054], ["Ti", "1a", 0.5867, 0.9074, 0.891], ["Ti", "1a", 0.5969, 0.1571, 0.1457], ["Ti", "1a", 0.6083, 0.4223, 0.4002], ["Ti", "1a", 0.6163, 0.6433, 0.6455], ["O", "1a", 0.1546, 0.3452, 0.7178], ["O", "1a", 0.1404, 0.8629, 0.2047], ["O", "1a", 0.1508, 0.9565, 0.5911], ["O", "1a", 0.1493, 0.4538, 0.0951], ["O", "1a", 0.288, 0.0493, 0.8402], ["O", "1a", 0.3097, 0.1089, 0.2886], ["O", "1a", 0.3085, 0.6049, 0.7992], ["O", "1a", 0.3302, 0.5402, 0.3358], ["O", "1a", 0.4342, 0.7143, 0.0454], ["O", "1a", 0.4488, 0.806, 0.4423], ["O", "1a", 0.4568, 0.2097, 0.5361], ["O", "1a", 0.4456, 0.3044, 0.9468], ["O", "1a", 0.6234, 0.4586, 0.5954], ["O", "1a", 0.6432, 0.8583, 0.7001], ["O", "1a", 0.6435, 0.9553, 0.0918], ["O", "1a", 0.6512, 0.3639, 0.1986], ["O", "1a", 0.7935, 0.6101, 0.2799], ["O", "1a", 0.8117, 0.0409, 0.3444], ["O", "1a", 0.8007, 0.1105, 0.7969], ["O", "1a", 0.8122, 0.5449, 0.8497], ["O", "1a", 0.9513, 0.7265, 0.5476], ["O", "1a", 0.934, 0.2831, 0.4443], ["O", "1a", 0.9479, 0.7981, 0.9466], ["O", "1a", 0.9525, 0.2139, 0.0418]], "relaxed_in": "r²SCAN+U (U = 1.4 eV on Ti)", "starting_structure": "a calculated one from the Materials Project"}, "ground_state": {"method": "r²SCAN+U", "program": "dft", "energy_above_hull_meV_per_atom": 30, "band_gap_eV": 0.73, "magnetic_order": "ferrimagnetic", "kind_of_order_is_decided_in_this_method": false}, "notes_on_the_results": {"notes": ["With 2% less and more volume (steps of 0.02 in ln V), and the shape and atoms relaxed, in the same magnetic order, the pressure changes by +3.78 and −3.50 GPa, which is a bulk modulus of 182 GPa. Each 1% of volume changes a by 0.32%, b by 0.39% and c by 0.27%, and the angles too.", "The r²SCAN+U gap changes by −51 meV when squeezed and by +49 meV when stretched, so dE/d ln V is 2.51 eV and dE/dP is −13.8 meV per GPa.", "The least direct gap is given no slope, since the cell folds the bands of a smaller one.", "The integral of the spin density's size, which is 0.31 μB per atom, changes by −0.71% when squeezed and by +0.66% when stretched, so d ln m/d ln V is 0.34. The net moment doesn't change.", "The remaining notes are on the crystal's structure and ground state.", "The magnetic order is undecided, since the lowest states are too close to rank with confidence."]}, "run_times": {"this_property": ["r²SCAN+U relaxation in a fixed cell, 9 runs (39 atoms, 96 k-points, spin-polarised): from 3.8 min (1 step) to 22 min (7 steps) on 16 vCPUs, summing to 2.2 h.", "r²SCAN+U single point with band energies, 3 runs (39 atoms, 96 k-points, spin-polarised): from 5.0 min (bands at 80 k-points) to 10 min (bands at 78 k-points) on 16 vCPUs (Intel Xeon), summing to 23 min.", "Together these used 41 vCPU-hours."]}}